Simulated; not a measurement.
{"formula": "BiSnSbO6", "space_group": "P312", "property": "point defect", "of": {"defect": "Sb on Sn's site"}, "method": {"name": "HSE06 supercell at one k-point, with the atoms held where r²SCAN left them after a search in PBEsol, and corrected for its size", "program": "VASP 6.6.1, with our DFT code for the band gap and the permittivities, and pydefect 0.10.1 for the correction"}, "notes": ["Charges from +1 to −1 were calculated, in a supercell of 72 atoms whose images lie 9.9 Å apart. There, at one mean-value k-point, away from Γ, VASP relaxed ten defect structures with PBEsol, and then, with r²SCAN, the best at each charge that the defect held. A relaxation stops, often at its first step in the second functional, once it is predicted to gain under 4 meV more in the first or 8 meV in the second, and that gain is counted. One that runs out of steps may have up to 50 meV left. The size correction (after Kumagai and Oba) uses a static permittivity of 23 to 25 by axis.", "Only the nearest neighbours are listed, so longer bonds may be left out.", "In such a compound of Bi, HSE06's gap may be too wide as well as too narrow, and the levels' depths err with it.", "The remaining notes are on the crystal's structure and ground state.", "With spin–orbit coupling a gap in r²SCAN is usually too narrow, so it needn't be nearer the real one than the gap without."], "caution": "Some of these results are doubtful; see the notes after them.", "structure": {"cell": {"a": 5.357, "c": 4.965}, "sites": [["Bi", "1a", 0, 0, 0], ["Sn", "1d", "1/3", "2/3", 0.5], ["Sb", "1f", "2/3", "1/3", 0.5], ["O", "6l", 0.3697, 0.01, 0.2791]], "relaxed_in": "r²SCAN", "starting_structure": "a calculated one, made by putting other elements into a structure from the Materials Project or the Crystallography Open Database and relaxing it with the learned potential PET-OMat"}, "values": {"host_band_gap_eV": 3.45, "stable_charges": null, "transition_levels": [{"charges": "+1/-1", "above_valence_band_eV": null, "below_conduction_band_eV": null}]}, "ground_state": {"method": "r²SCAN", "program": "our DFT code", "energy_above_hull_meV_per_atom": 30, "magnetic_order": "none"}, "notes_on_the_results": {"notes": ["VASP then ran HSE06 on four of the defect's structures and on the perfect cell, with the atoms held. Those are the states that were stable in r²SCAN or might become so, and the hybrid hasn't tested any other charge. The valence-band top is the perfect cell's highest level, moved by r²SCAN's step from its k-point to the true top, and the gap of 3.4 eV is HSE06's by our DFT code. These values leave out spin–orbit coupling, which narrows the ground state's gap by 0.39 eV.", "As the Fermi level rises through the gap, the defect's charge seems to go from +1 to −1. (+1/−1) isn't settled: at a charge of 0, the study in r²SCAN, with self-interaction taken out, traps its electron, and the hybrid binds it less than that study does, and by under 0.6 eV if at all, on a structure from that study. Whatever that state's energy, the charges +1 and −1 cross 3.07 eV above the valence-band top and 0.38 eV below the conduction-band bottom, so the donor level is at least that deep. The charge of −1 may not be stable at all, since the state at a charge of 0 may lie lower.", "Counting from the valence-band top, the study from r²SCAN's energies, in the same gap, has (+1/0) at 2.97 eV; (0/−1) at 3.08 eV. That study's energy at a charge of 0 isn't plain r²SCAN's, whose self-interaction tends to spread a carrier. The trapped electron's energy is taken from its orbital, as calculated in the same structure without that carrier. Not all of that study's levels are settled.", "At a charge of +1, it has 6 O at 2.00 Å, where Sn had 6 O at 2.07 Å. At a charge of −1, it has 6 O at 2.15 to 2.33 Å, where Sn had 6 O at 2.07 Å, and lies 0.3 Å off the site.", "With self-interaction taken out, the study in r²SCAN traps an electron 0.47 eV from the conduction-band bottom, at a charge of 0. Methods can differ by half an eV or more on such a carrier, even on one structure.", "These further numbers aren't settled. A state at a charge of 0 isn't counted, since a carrier is bound less than in r²SCAN with its self-interaction taken out. If it is counted, then by HSE06's own states, at +1, 0 and −1, (+1/0) lies 0.05 eV inside the conduction band.", "Another form of this crystal is 1 meV per atom lower, so this one may be unstable to a distortion that this supercell can't hold.", "The remaining notes are on the crystal's structure and ground state.", "Without spin–orbit coupling, a wide gap in r²SCAN of an oxide of Bi is typically within about 10% of the measured edge of absorption."], "on_the_method": {"known_error": "This sort of defect wasn't checked systematically, but donors' levels deeper than 0.1 eV were 0.3 eV from measured ones on average, and anion vacancies' 0.5 eV."}}, "run_times": {"this_property": ["Our DFT code, r²SCAN single point (9 atoms, 96 k-points): 7 s on 4 vCPUs (AMD EPYC).", "Our DFT code, HSE06 single point with band energies (9 atoms, 96 k-points, bands at 2 k-points): 46 s on 16 vCPUs (Intel Xeon).", "Our DFT code, r²SCAN single point with band energies (9 atoms, 150 k-points, bands at 4 k-points): 14 s on 4 vCPUs (Intel Xeon).", "Our DFT code, r²SCAN DFPT Γ-point phonons, permittivity and Born charges with their ground state (9 atoms, 96 k-points, further k-points of its own for the field's response): 39 s on 16 vCPUs (Intel Xeon).", "pydefect, finite-size charge corrections, 17 runs: 2 to 5 s each on 4 vCPUs (AMD EPYC), summing to 56 s.", "Its runs, timed or not, include those on the perfect crystal, and the semilocal search for the defect's structures."]}}